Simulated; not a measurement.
{"formula": "Nb2Ru4Zn3", "space_group": "P-3m1", "property": "Bader charges", "method": {"name": "r²SCAN, with Bader's analysis of the density", "program": "our DFT code", "known_error": "In our tests on over 100 crystals, our DFT code's and VASP's mean charges of an element differed by 0.01 e in the median, and by about 0.3 e at most, in perchlorates, where our DFT code's match a calculation with all the electrons."}, "notes": ["Sites are numbered by element in the order of the structure's list, and are given only where an element's atoms differ by 0.05 e or more.", "A Bader charge is not an oxidation state: in a salt it's usually smaller, and in an alloy it also counts how the atoms share the space.", "Our own script averages the atoms' charges, and gives any maximum of the density on a bond between two like atoms of a non-metal or metalloid to those atoms.", "Electrons between the atoms, as in an electride, count as an atom's unless the density has a maximum there."], "structure": {"cell": {"a": 4.33, "c": 8.024}, "sites": [["Nb", "2d", "1/3", "2/3", 0.2168], ["Ru", "2c", 0, 0, 0.3422], ["Ru", "2d", "1/3", "2/3", 0.8915], ["Zn", "1a", 0, 0, 0], ["Zn", "2d", "1/3", "2/3", 0.559]], "relaxed_in": "r²SCAN", "starting_structure": "a calculated one from the Alexandria database"}, "values": {"mean_charges_e": {"Nb": 1.26, "Ru": -0.76, "Zn": 0.17}, "charges_of_unlike_sites_e": {"Zn1": 0.22, "Zn2": 0.14}, "mean_basin_volumes_Å3": {"Nb": 12.8, "Ru": 17.3, "Zn": 11.8}}, "ground_state": {"method": "r²SCAN", "program": "our DFT code", "energy_above_hull_meV_per_atom": 27, "magnetic_order": "none"}, "run_times": {"this_property": ["Our DFT code, r²SCAN single point with Bader charges (9 atoms, 882 k-points): 35 s on 4 vCPUs (AMD EPYC)."]}}